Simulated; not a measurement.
{"formula": "Tl2AgSbCl6", "space_group": "P2_1/c", "property": "electric field gradients and quadrupole couplings", "method": {"name": "r²SCAN+rVV10", "program": "dft", "known_error": "In our tests on 74 crystals, 83 quadrupole couplings of various elements lay typically 10% from the measured ones, and within 25% four times in five, though small ones can be far off."}, "notes": ["The gradients are for atoms at rest. Vzz is the tensor's principal value of largest size. A coupling is the size of eQVzz/h, for the isotope's tabulated quadrupole moment Q (Stone, IAEA, INDC(NDS)-0833, 2021). A site's number counts its element's sites in the structure's order.", "Spin–orbit coupling is left out, which can move the gradients at and beside Tl and Sb. In our tests it moved some heavy elements' by next to nothing, and Bi's in Bi₂Se₃ by over half.", "We haven't compared a gradient at Tl with measurement, so the known error doesn't cover it.", "The remaining notes are on the crystal's structure and ground state.", "r²SCAN+rVV10 puts Cu's and Ag's filled d levels too high, so such a compound's gap is typically 1 to 2 eV too narrow, and can close.", "With spin–orbit coupling a gap in r²SCAN+rVV10 is usually too narrow, so it needn't be nearer the real one than the gap without."], "structure": {"cell": {"a": 7.023, "b": 7.551, "c": 12.471, "beta": 123.34}, "sites": [["Tl", "4e", 0.2218, 0.0773, 0.7504], ["Ag", "2a", 0, 0, 0], ["Sb", "2d", 0.5, 0, 0.5], ["Cl", "4e", 0.1488, 0.1907, 0.4604], ["Cl", "4e", 0.2773, 0.6982, 0.4631], ["Cl", "4e", 0.333, 0.0093, 0.2507]], "relaxed_in": "r²SCAN+rVV10", "starting_structure": "a calculated one from the Open Quantum Materials Database"}, "values": {"sites": {"Tl": {"Vzz_1e21_V_per_m2": -3.09, "asymmetry": 0.79}, "Ag": {"Vzz_1e21_V_per_m2": -1.09, "asymmetry": 0.78}, "Sb": {"Vzz_1e21_V_per_m2": 0.41, "asymmetry": 0.37, "isotope": "121Sb", "quadrupole_coupling_size_MHz": 5.37, "highest_NQR_line_MHz": 1.57}, "Cl1": {"Vzz_1e21_V_per_m2": 10.9, "asymmetry": 0.05, "Vzz_axis": "towards a neighbouring Sb", "isotope": "35Cl", "quadrupole_coupling_size_MHz": 21.6, "highest_NQR_line_MHz": 10.8}, "Cl2": {"Vzz_1e21_V_per_m2": 11.8, "asymmetry": 0.02, "Vzz_axis": "towards a neighbouring Sb", "isotope": "35Cl", "quadrupole_coupling_size_MHz": 23.3, "highest_NQR_line_MHz": 11.6}, "Cl3": {"Vzz_1e21_V_per_m2": 11.4, "asymmetry": 0.24, "Vzz_axis": "towards a neighbouring Sb", "isotope": "35Cl", "quadrupole_coupling_size_MHz": 22.5, "highest_NQR_line_MHz": 11.3}}}, "ground_state": {"method": "r²SCAN+rVV10", "program": "dft", "energy_above_hull_meV_per_atom": 11, "magnetic_order": "none"}, "notes_on_the_results": {"notes": ["By Löwdin's projections, Cl1's p orbital along the axis of Vzz holds 1.70 electrons, and the two across it 1.88 each on average; Cl2's p orbital along the axis of Vzz holds 1.69 electrons, and the two across it 1.89 each on average; Cl3's p orbital along the axis of Vzz holds 1.69 electrons, and the two across it 1.88 each on average. These counts move charge from anions to cations, so they compare only between sites with like neighbours, and to about 0.03 electron. In our tests an imbalance of under 0.2 electron followed the gradient poorly."]}, "run_times": {"this_property": ["r²SCAN+rVV10 single point with electric field gradients (20 atoms, 72 k-points): 16 s on 16 vCPUs (Intel Xeon).", "r²SCAN+rVV10 single point (20 atoms, 72 k-points): 29 s on 16 vCPUs (Intel Xeon).", "Together these used 12 vCPU-minutes."]}}